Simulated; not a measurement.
{"formula": "Sr2DyRuO6", "space_group": "P2_1/c", "property": "electronic permittivity and Born charges", "method": {"name": "HSE06 perturbation theory, with the ions held, on the structure from r²SCAN, in its magnetic order", "program": "our DFT code", "known_error": "In our tests of HSE06 on 15 magnetic insulators, beside four in which it gave no value or didn't finish, the electronic permittivity was typically 6% from the measured one, and no crystal's mean error was much over 10%, except in two compounds of Eu, whose values were 20 and 51% too high, but no tested crystal had 4f in the core or had a moment on a 4d or 5d metal."}, "notes": ["The indices and the reflectance, at normal incidence, hold well below the gap and above the vibrations, and the polarisability is by Clausius and Mossotti's relation. A single permittivity is a mean over directions, and the single index and the reflectance follow from the mean electronic permittivity. The principal indices are listed lowest first, and the birefringence is their spread.", "Tensors have x along a and y in the plane of a and b, and a Born tensor is that of the atom at its site's listed position, with a row for each direction of the field. An element's sites are numbered in the structure's order.", "The structure's stability wasn't tested in HSE06.", "The remaining notes are on the crystal's structure and ground state.", "Dy is calculated as trivalent, with its 4f electrons held in the core, so their moment and levels are left out. Its PAW file is pslibrary's, regenerated with an added f projector that was set by agreement with VASP.", "r²SCAN can choose the wrong magnetic order, or give one to a crystal that really has none."], "caution": "Some of these results are doubtful; see the notes after them.", "structure": {"cell": {"a": 5.767, "b": 5.808, "c": 9.972, "beta": 124.99}, "sites": [["Sr", "4e", 0.2583, 0.0336, 0.7508], ["Dy", "2a", 0, 0, 0], ["Ru", "2d", 0.5, 0, 0.5], ["O", "4e", 0.1945, 0.0174, 0.2667], ["O", "4e", 0.2693, 0.6998, 0.0375], ["O", "4e", 0.3423, 0.2301, 0.0392]], "relaxed_in": "r²SCAN", "starting_structure": "a calculated one from the Materials Project"}, "values": {"electronic_permittivity": 4.82, "refractive_index": 2.19, "principal_refractive_indices": [2.187, 2.193, 2.204], "birefringence": 0.017, "reflectance_below_the_gap": 0.14, "electronic_polarisability_Å3_per_formula_unit": 18.3, "electronic_permittivity_tensor": [[4.79, 0, -0.02], [0, 4.81, 0], [-0.02, 0, 4.85]], "born_charges_e": [{"site": "Sr", "mean": 2.49, "tensor": [[2.53, -0.14, -0.1], [-0.17, 2.48, 0.07], [0.06, 0.13, 2.47]]}, {"site": "Dy", "mean": 5.18, "tensor": [[5.17, -0.47, 0.71], [0.39, 5.19, 0.03], [-0.58, 0.16, 5.18]]}, {"site": "Ru", "mean": 6.18, "tensor": [[6.18, -0.19, -0.29], [0.09, 6.19, -0.08], [0.16, -0.05, 6.18]]}, {"site": "O1", "mean": -2.72, "tensor": [[-1.82, -0.01, -0.41], [-0.08, -1.62, 0.12], [-0.33, 0.08, -4.72]]}, {"site": "O2", "mean": -2.73, "tensor": [[-3.44, 1.53, 0.15], [1.47, -3.03, -0.11], [0.25, -0.12, -1.71]]}, {"site": "O3", "mean": -2.73, "tensor": [[-2.95, -1.44, 0.16], [-1.54, -3.52, 0.26], [0.23, 0.29, -1.72]]}]}, "ground_state": {"method": "r²SCAN", "program": "our DFT code", "energy_above_hull_meV_per_atom": 0, "magnetic_order_without_4f_moments": "antiferromagnetic"}, "notes_on_the_results": {"notes": ["Where the gap without exact exchange is narrow or closed, as it is here, HSE06's electronic permittivity can be far off.", "The remaining notes are on the crystal's structure and ground state.", "Without a U, the gap in r²SCAN of a compound with moments on an open d shell can be several times too narrow.", "The ground state leaves out spin–orbit coupling, which is strong on Ru, and can change or remove the moments, and with them the order and any gap."]}, "run_times": {"this_property": ["Our DFT code, HSE06 single point (20 atoms, 36 k-points, spin-polarised): 9.8 min on 16 vCPUs (AMD EPYC).", "Our DFT code, HSE06 DFPT permittivity and Born charges with their ground state (20 atoms, 36 k-points, spin-polarised): 41 min on 32 vCPUs (AMD EPYC).", "Together these used 25 vCPU-hours."]}}